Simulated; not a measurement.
{"formula": "Sc3ZrSn2", "space_group": "P-4m2", "property": "Mössbauer parameters", "of": {"nucleus": "119Sn"}, "method": {"name": "r²SCAN", "program": "dft", "known_error": "In our tests its isomer shifts missed 27 measured ones by 0.12 mm/s on average, and its splittings were typically a quarter off, and too large for tin(II)."}, "notes": ["The parameters are for atoms at rest. Velocities are for the γ ray of 23.87 keV. The splitting has the sign of eQVzz, for the excited level's tabulated quadrupole moment Q of −132 mb (Stone, IAEA, INDC(NDS)-0833, 2021).", "The hyperfine field rests on the calculated magnetic order, leaves out its orbital and dipolar parts, and isn't given as a value. At Sb in Pd₂MnSb it was 15% too large (Phys. Rev. C 13, OSTI 7362589).", "The isomer shift is against CaSnO₃ or SnO₂, from the density at the nucleus by a straight line that is fitted to the measured shifts of 27 sites. How well it ranks similar crystals hasn't been tested.", "Spin–orbit coupling is left out, which can move the gradients at and beside Sn. In our tests it moved some heavy elements' by next to nothing, and Bi's in Bi₂Se₃ by over half.", "The gradients are those of the magnetic state, whose order, uneven filling of the orbitals or slight distortion can give a site a gradient or an asymmetry that the structure's symmetry forbids.", "A range runs over a site's atoms, which the magnetic state makes differ.", "The remaining notes are on the crystal's structure and ground state.", "r²SCAN can give a metal moments that are too large, or that the real one lacks, and can choose the wrong order."], "values": {"sites": {"Sn": {"isomer_shift_mm_per_s": 1.71, "quadrupole_splitting_mm_per_s": {"from": 0.14, "to": 0.16}, "Vzz_1e21_V_per_m2": {"from": -1.86, "to": -1.68}, "asymmetry": {"from": 0.24, "to": 0.47}, "Vzz_axis": "along c (towards a neighbouring Sc)", "contact_hyperfine_field_T": null}}}, "structure": {"cell": {"a": 4.257, "c": 7.885}, "sites": [["Sc", "1a", 0, 0, 0], ["Sc", "2g", 0, 0.5, 0.3379], ["Zr", "1b", 0.5, 0.5, 0], ["Sn", "2g", 0, 0.5, 0.7186]], "relaxed_in": "r²SCAN", "starting_structure": "a calculated one from the Alexandria database"}, "ground_state": {"method": "r²SCAN", "program": "dft", "energy_above_hull_meV_per_atom": 28, "magnetic_order": "antiferromagnetic"}, "notes_on_the_results": {"notes": ["At Sn the calculation gives a contact hyperfine field of size 0.0 to 6.2 T.", "By Löwdin's projections, Sn's valence shell holds 1.42 s and 3.52 p electrons, of which the p orbital along the axis of Vzz holds 1.21 electrons, and the two across it 1.16 each on average. These counts move charge from anions to cations, so they compare only between sites with like neighbours, and to about 0.03 electron. In our tests an imbalance of under 0.2 electron followed the gradient poorly. In a few test crystals an s electron was worth about +3.6 mm/s of shift, and a p electron −0.4."]}, "run_times": {"this_property": ["r²SCAN single point with electric field gradients, 2 runs (12 atoms, spin-polarised): 42 s (360 k-points) and 87 s (660 k-points) on 16 vCPUs (AMD EPYC).", "r²SCAN single point (12 atoms, 400 k-points, spin-polarised): 57 s on 16 vCPUs (AMD EPYC).", "Together these used 50 vCPU-minutes."]}}